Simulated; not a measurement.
{"formula": "Hf2RuPdBi2", "space_group": "I-42d", "property": "point defect", "of": {"defect": "Bi vacancy"}, "method": {"name": "DD-RSH-CAM supercell at one k-point, with the atoms held where r²SCAN left them after a search in PBEsol, and corrected for its size", "program": "VASP 6.6.1, with our DFT code for the band gap and the permittivities, and pydefect 0.10.1 for the correction"}, "notes": ["Charges from +3 to −3 were calculated, in a supercell of 60 atoms whose images lie 12.0 Å apart. There, at one mean-value k-point, away from Γ, VASP relaxed 17 defect structures with PBEsol, and then, with r²SCAN, the best at each charge that the defect held. A relaxation stops, often at its first step in the second functional, once it is predicted to gain under 4 meV more in the first or 8 meV in the second, and that gain is counted. One that runs out of steps may have up to 50 meV left. The size correction (after Kumagai and Oba) uses a static permittivity of 25 to 26 by axis, from our DFT code's perturbation theory with r²SCAN. That functional gives this crystal a direct gap of only 0.34 eV, so the permittivity is a rough one, from a coarse k-mesh that avoids the points of high symmetry.", "This method has missed carriers that trap themselves on low-spin Co in its oxides, so it may miss one on Pd and Ru here, and a level near a band edge may in truth be deeper.", "Each charge's spin was chosen at a k-point that splits degenerate levels, and in PBEsol unless another came close there, so a higher one may be the true one.", "The remaining notes are on the crystal's structure and ground state.", "Without spin–orbit coupling, the gap in r²SCAN of a compound of Pb, Bi or Po can be far wider than the real one, as it is in PbTe and Bi₂Te₃."], "caution": "Some of these results are doubtful; see the notes after them.", "values": {"host_band_gap_eV": 0.57, "stable_charges": [1, 0], "further_charges_may_be_stable": true, "transition_levels": [{"charges": "+1/0", "above_valence_band_eV": 0.41, "below_conduction_band_eV": 0.16}]}, "structure": {"cell": {"a": 6.424, "c": 12.797}, "sites": [["Hf", "8d", 0.2403, 0.25, 0.125], ["Ru", "4a", 0, 0, 0], ["Pd", "4b", 0, 0, 0.5], ["Bi", "8d", 0.7517, 0.25, 0.125]], "relaxed_in": "r²SCAN", "starting_structure": "a calculated one from the Open Quantum Materials Database"}, "ground_state": {"method": "r²SCAN", "program": "our DFT code", "energy_above_hull_meV_per_atom": 31, "magnetic_order": "none"}, "notes_on_the_results": {"notes": ["Those differ slightly, which adds to the error of any difference between the runs, and can by itself fail a check.", "VASP then ran DD-RSH-CAM on four of the defect's structures and on the perfect cell, with the atoms held. Those are the states that were stable in r²SCAN or might become so, and the hybrid hasn't tested any other charge. The valence-band top is the perfect cell's highest level, moved by r²SCAN's step from its k-point to the true top, and the gap of 0.6 eV is DD-RSH-CAM's by our DFT code. These values leave out spin–orbit coupling, which widens the ground state's gap by 0.03 eV. DD-RSH-CAM's share of exact exchange falls from 100% at short range to 5% at long range, which is the inverse of the crystal's electronic permittivity, and is half way between at 0.4 Å. Where a band edge is made of d levels whose shell isn't full, DD-RSH-CAM's gap can be far too wide: by 1 to 3 eV in the monoxides from MnO to NiO (Liu et al., 2020, J. Phys.: Condens. Matter 32, 015502). In our tests it is 0.7 eV too wide in TiO₂, whose shell is empty, and in LiCoO₂, whose cobalt has no moment, it is 6.5 eV where HSE06 gives 4.2.", "A carrier is widely spread in the hybrid. In so small a cell its exchange with itself and the size correction then make its level too deep, so that isn't settled.", "A charge of −1 isn't counted, since its last carriers are probably the band's own, which only so small a cell holds near the defect.", "As the Fermi level rises through the gap, the defect's charge seems to go from +1 to 0, then −1. (+1/0) lies 0.41 eV above the valence-band top and 0.16 eV below the conduction-band bottom. (0/−1) isn't settled, and came out 0.49 eV above the valence-band top and 0.08 eV below the conduction-band bottom.", "Counting from the valence-band top, the study from r²SCAN's energies, in HSE06's gap of 0.6 eV, has (+1/0) at 0.41 eV. That puts (+1/0) 0.14 eV below HSE06's conduction-band bottom.", "At a charge of +1, its 2 nearest Ru (at first 2.77 Å away) move by under 0.05 Å on average, its 2 nearest Pd (at first 2.78 Å away) move about 0.1 Å inwards, and its 6 nearest Hf (at first 3.14 to 3.29 Å away) move by under 0.05 Å on average. At a charge of 0, with one unpaired electron and 67% of the atoms' spin on five Hf and one Pd, its 2 nearest Ru (at first 2.77 Å away) move by under 0.05 Å on average, its 2 nearest Pd (at first 2.78 Å away) move about 0.1 Å inwards, and its 6 nearest Hf (at first 3.14 to 3.29 Å away) move by under 0.05 Å on average. At a charge of −1, with two unpaired electrons and 63% of the atoms' spin on five Hf and one Pd, its 2 nearest Ru (at first 2.77 Å away) move about 0.05 Å outwards, its 2 nearest Pd (at first 2.78 Å away) move about 0.05 Å inwards, and its 6 nearest Hf (at first 3.14 to 3.29 Å away) move about 0.05 Å inwards.", "At a charge of −1 a carrier has a wide orbital, which in so small a cell gains up to 0.08 eV too much by exchange with itself, so it may be bound that much less."], "on_the_method": {"known_error": "This sort of defect wasn't checked systematically, but donors' levels deeper than 0.1 eV were 0.4 eV from measured ones on average, and anion vacancies' 0.2 eV."}}, "run_times": {"this_property": ["Our DFT code, r²SCAN DFPT permittivity and Born charges with their ground state (12 atoms, 147 k-points, further k-points of its own for the field's response): 1.9 min on 16 vCPUs (Intel Xeon).", "Our DFT code, RPA@r²SCAN dielectric matrix at one q-point with its ground state (12 atoms, 4 k-points, 1,101 empty bands, 150 eV screening cutoff): 63 s on 16 vCPUs (Intel Xeon).", "Our DFT code, DD-RSH-CAM single point (12 atoms, 75 k-points): 88 s on 16 vCPUs (AMD EPYC).", "Our DFT code, DD-RSH-CAM's screened stand-in single point with band energies (12 atoms, 75 k-points, bands at 2 k-points): 5.5 min on 16 vCPUs (Intel Xeon).", "Our DFT code, r²SCAN single point (12 atoms, 32 k-points): 10 s on 4 vCPUs (AMD EPYC).", "Our DFT code, HSE06 single point with band energies (12 atoms, 75 k-points, bands at 2 k-points): 2.3 min on 16 vCPUs (AMD EPYC).", "Our DFT code, r²SCAN single point with band energies (12 atoms, 75 k-points, bands at 4 k-points): 17 s on 4 vCPUs (AMD EPYC).", "Our DFT code, r²SCAN DFPT permittivity and Born charges with their ground state (12 atoms, 32 k-points): 19 min on 4 vCPUs (AMD EPYC).", "Our DFT code, r²SCAN DFPT Γ-point phonons with their ground state (12 atoms, 32 k-points): 15 min on 16 vCPUs (AMD EPYC).", "pydefect, finite-size charge corrections, 23 runs: 2 to 4 s each on 4 vCPUs, summing to 53 s.", "Its runs, timed or not, include those on the perfect crystal, and the semilocal search for the defect's structures."]}}